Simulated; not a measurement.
{"step": "RuCp(CO)* → Ru(CO)* + (Cp)*", "abbreviations": {"Cp": "cyclopentadienyl, C5H5"}, "face": "Ru(10-11)", "about": "Part of a network of reactions for the thermal atomic layer deposition of Ru on itself. The slab was cut from the crystal at rev-vdW-DF2's lattice (a = 2.711, c = 4.276 Å), and is 6.5 Å thick, with its lowest 50% of atoms held. In rev-vdW-DF2 its surface energy is 10% above that of the lowest face that was tried, (0001). In rev-vdW-DF2's tests of this slab with Cl, CO and an adatom, a finer k-mesh than the energies' moved an energy of adsorption by up to 0.02 eV (1.0%), a wider cell (where the site was the same) by 0.008 eV (0.4%), and more held layers by 0.09 eV (4.8%), where the percentages are of those energies' mean size.", "method": "Plane-wave PAW DFT in our DFT code. rev-vdW-DF2 made the structures and vibrations, from starts that learned potentials proposed, and r²SCAN+rVV10, optB88-vdW and RPBE are single points on those structures. optB88-vdW is close kin to rev-vdW-DF2, so their agreement shows little, and RPBE has no dispersion, so it binds large fragments too weakly. A star marks what is adsorbed. Each fragment is alone in its cell on a clean face, where a film that grows is crowded and rough. Energies are electronic, with no zero-point energy unless they say so. The slab is Ru56, with its lowest 28 atoms held, in a cell of 0.93 nm² by 25 Å, with a dipole correction. Its k-mesh is 2×2 shifted for structures and 3×3 for energies, which are extrapolated from a Gaussian smearing of 0.2 eV. Each energy had a search for lower electronic states. rev-vdW-DF2's also tested for a magnet, and the other methods have spin only where it found one. Wavenumbers are with the slab held still, so by the reduced mass the stretch of a bond to one of its atoms is too low, by up to about half where that atom is much the lighter. Reactants and products are each at their lowest found, and apart, from runs that aren't among those timed here. Atoms count as bonded within 1.22 times the sum of their covalent radii plus 0.1 Å, and hollows of different stacking aren't told apart.", "search": "The learned potential PET-MAD began 64 scans, and refined the lowest, which it also tried at 24 other places. Another learned potential climbed from 32 copies of the lowest tops. DFT tried 3 of the lowest paths, and a lower one may exist. Moves between sites and conformers are taken to be faster than the step. One calculator jumped between all these structures, which is the likely cause of any warning on its trajectory's energy.", "known_errors": ["Against 15 barriers of small molecules on Ru, Rh, Ir and NiAl, derived from measurements (three are those of functionals that match molecular beams, one of them RPBE), the mean absolute error was 0.41 eV (46% of the mean size) in rev-vdW-DF2, 0.50 (55%) in r²SCAN+rVV10, 0.35 (39%) in optB88-vdW and 0.16 (18%) in RPBE. On average rev-vdW-DF2 put the 7 from the gas 0.56 eV (77%) too low, the 5 splittings on the surface 0.29 eV (31%) too low and the 3 recombinations 0.28 eV (22%) too high. In rev-vdW-DF2, 29 differences between them of over 0.2 eV (0.87 on average) were 58% off, and 86% had the right sign. So rev-vdW-DF2 missed our pass mark (0.2 eV and 25%, with differences under 50% off and 85% right in sign). RPBE met it. Trends between faces are barely tested. No measured case had a halogen, a precursor or a large ligand, or was on Mo or a silicide.", "In all 26 whole reactions that were checked against tabulated enthalpies (of metal halides, carbonyls and RuO₄), all four methods put the way from the gaseous precursor to the film too far uphill, by a mean 1.6 to 1.9 eV a molecule (47% to 57% of the mean size). Their spread doesn't show this error, and how it's shared among the steps is unknown.", "A random 162 steps were searched again on PET-MAD alone, about three times as hard and from another seed. In rev-vdW-DF2 its top was over 0.1 eV lower (about 14% of a typical barrier) in 24, and that much higher in 11. Only 10 of the lower ones were converged saddles that lead to the products, and those were at most 0.5 eV lower.", "As a test of the program alone, VASP made r²SCAN+rVV10 single points on the same structures for 1099 steps of smaller fragments without spin. Its barriers differed from our DFT code's by a mean 0.004 eV (0.6% of their mean size), and by at most 0.03."], "outcome": "The top is a saddle that was converged on DFT's forces, with a negative curvature along its mode. DFT relaxations from its two sides gave the structures before and after it. Those could stop at 0.05 eV/Å, so either may be a shelf and no true minimum. It's the highest point of a path of several stages, not all of which DFT followed.", "top_above_the_reactants_eV": {"rev-vdW-DF2": 1.09, "r²SCAN+rVV10": 1.2, "optB88-vdW": 1.09, "RPBE": 1.55, "range": "0.46 eV, 37% of their mean size (0.11 eV without RPBE)"}, "reaction_energy_eV": {"rev-vdW-DF2": -0.15, "r²SCAN+rVV10": -0.17, "optB88-vdW": 0.01, "RPBE": 0.43, "range": "0.60 eV, 316% of their mean size (0.18 eV without RPBE)", "signs": "differ, but only by RPBE's"}, "rates": {"about": "By transition-state theory, at kT/h over the highest in free energy of the top and the two sides, with no tunnelling, diffusion or count of equivalent paths. Where two fragments meet, a constant is per site, and is to be multiplied by both coverages. The adsorbate's atoms vibrate harmonically on a rigid slab, with imaginary modes and those under 50 cm⁻¹ raised to that, which understates the entropy of what is loosely bound.", "°C": [200, 300, 400], "forward": {"rev-vdW-DF2_zero_point_change_to_the_top_eV": -0.11, "rev-vdW-DF2_prefactor_over_the_top_at_300_°C_per_s": "3.3e+12", "log10_rate_constant_per_s": {"rev-vdW-DF2": [2.0, 3.9, 5.2], "r²SCAN+rVV10": [0.8, 2.9, 4.4], "optB88-vdW": [2.0, 3.8, 5.2], "RPBE": [-2.9, -0.2, 1.8], "range": [4.9, 4.1, 3.4], "range_without_RPBE": [1.2, 1.0, 0.8]}}, "backward": {"rev-vdW-DF2_zero_point_change_to_the_top_eV": 0.04, "rev-vdW-DF2_prefactor_over_the_top_at_300_°C_per_s": "9.3e+12", "log10_rate_constant_per_s": {"rev-vdW-DF2": [-0.7, 1.7, 3.4], "r²SCAN+rVV10": [-2.1, 0.6, 2.4], "optB88-vdW": [1.0, 3.1, 4.6], "RPBE": [0.6, 2.8, 4.3], "range": [3.1, 2.5, 2.2], "range_without_RPBE": [3.1, 2.5, 2.2]}}}, "in_rev-vdW-DF2": {"apart": {"RuCp(CO)*": "Ru to 4 Ru; C to 3 Ru; O to 1 Ru", "Ru(CO)*": "Ru to 4 Ru; C to 3 Ru", "(Cp)*": "C to 1 Ru (×3); C to 2 Ru (×2)"}, "along_the_path": {"before": {"eV_against_the_top_on_the_structures_mesh": -0.79, "parting_Ru1–C4_Å": 2.13, "bonded": "Ru to 5 Ru; C to 1 Ru (×4); C to 3 Ru; O to 1 Ru"}, "top": {"eV_against_the_top_on_the_structures_mesh": 0.0, "parting_Ru1–C4_Å": 3.28, "bonded": "Ru to 3 Ru; C to 1 Ru (×5); C to 2 Ru"}, "after": {"eV_against_the_top_on_the_structures_mesh": -0.24, "parting_Ru1–C4_Å": 3.59, "bonded": "Ru to 3 Ru; C to 1 Ru (×6)"}}, "at_the_top": {"bonds_to_the_slab_Å": {"Ru1–Ru(s)": [2.39, 2.55, 2.81], "C2–Ru(s)": [2.21], "C4–Ru(s)": [2.24], "C6–Ru(s)": [2.25], "C8–Ru(s)": [2.15], "C10–Ru(s)": [2.28], "C12–Ru(s)": [2.04, 2.49]}, "own_bonds_Å": {"C2–C4": 1.47, "C4–C6": 1.44, "C6–C8": 1.48, "C2–C10": 1.44, "C8–C10": 1.47, "Ru1–C12": 1.95, "C12–O13": 1.23}, "bader_charge_e": -0.82, "bader_charges_e": {"Ru1": 0.16, "C2": -0.12, "C4": -0.12, "C6": -0.13, "C8": -0.12, "C10": -0.13, "C12": 0.49, "O13": -1.1}, "work_function_eV": {"clean": 5.2, "with_it": 4.4}, "d_band_centre_of_the_bonded_atoms_when_clean_eV": -1.38, "largest_move_of_a_slab_atom_Å": 0.12, "wavenumbers_cm-1": "43i 82 91 99 107 118 161 191 249 283 316 355 407 446 544 584 700 739 750 754 773 860 870 912 934 975 1014 1023 1210 1251 1281 1319 1341 1499 2991 3040 3070 3084 3092", "structure_Å": "Ru1 0.00 0.00 1.86; C2 -3.26 -1.83 2.20; H3 -2.48 -2.44 2.66; C4 -3.24 -0.36 2.21; H5 -2.46 0.21 2.72; C6 -4.59 0.12 2.03; H7 -4.95 1.07 2.42; C8 -5.48 -1.05 1.86; H9 -6.48 -1.04 2.29; C10 -4.63 -2.25 2.02; H11 -5.02 -3.20 2.37; C12 0.65 -1.83 1.69; O13 0.84 -2.90 2.26; Ru(s) -0.85 0.33 -0.35; Ru(s) 1.39 1.63 0.05; Ru(s) 1.42 -0.99 0.00; Ru(s) -3.45 -2.44 0.07; Ru(s) -3.45 0.37 0.10; Ru(s) -5.72 -1.04 -0.28; Ru(s) -0.83 -2.37 -0.25"}}, "run_times": ["a search for a fragment's poses with the learned potential PET-MAD (69 atoms): 531 s on 16 vCPUs (AMD EPYC).", "a search for a step's saddles with the learned potential PET-MAD (69 atoms): 4,641 s on 16 vCPUs (Intel Xeon).", "rev-vdW-DF2 search for a saddle and its ends in our DFT code, with the learned potential PET-MAD choosing the steps (69 atoms): 2,905 s on 16 vCPUs (Intel Xeon).", "rev-vdW-DF2 relaxation of a slab in our DFT code (56 atoms): 27 s on 16 vCPUs (AMD EPYC).", "rev-vdW-DF2 single point on a slab in our DFT code, with a search for lower electronic states, 3 runs (56 to 69 atoms): 19 to 386 s each on 16 vCPUs (AMD EPYC).", "r²SCAN+rVV10 single point on a slab in our DFT code, with a search for lower electronic states, 2 runs (56 to 69 atoms): 107 to 348 s each on 16 vCPUs (AMD EPYC, Intel Xeon).", "optB88-vdW single point on a slab in our DFT code, with a search for lower electronic states, 2 runs (56 to 69 atoms): 68 to 84 s each on 16 vCPUs (Intel Xeon).", "RPBE single point on a slab in our DFT code, with a search for lower electronic states, 2 runs (56 to 69 atoms): 29 to 59 s each on 16 vCPUs (AMD EPYC, Intel Xeon).", "searches for saddles and their ends with a learned potential, and not DFT (69 atoms): 27 s on one shared H100.", "rev-vdW-DF2 force constants of an adsorbate by finite differences in our DFT code, 3 runs (69 atoms): 302 to 953 s each on 16 vCPUs (AMD EPYC, Intel Xeon)."]}